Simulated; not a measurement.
{"formula": "SrNbO3", "space_group": "P4/mbm", "property": "orbital make-up of the electronic states", "method": {"name": "r²SCAN, with Löwdin's projections of the states", "program": "our DFT code", "known_error": "In our tests on 61 crystals, our DFT code and VASP agreed within 0.05 eV on a centre and 1 point on a share nine times in ten, but another choice of orbitals often changes a share by 10 to 60% of itself, and typically moves a centre by 0.1 eV, or by 0.3 for an early metal's d and 0.7 for a metal's p."}, "notes": ["Our DFT code projects the states on free atoms' orbitals, made orthogonal by Löwdin's method, and our own script averages over energy, so counts and shares are approximate.", "A shell's centre is the mean energy of the middle 80% of its filled states, over all its element's atoms, and its marks are the means around their 10% and 90% points. Its count includes its share of the bonds, so a formally empty shell has one too.", "What a shell has below the lowest energy that is counted, as in the 2s bands of N, O and F, is left out, so its count can be short.", "Energies are from the Fermi level, and states are counted down to −12 eV. A shell may have gaps between its marks, so its centre is a mean and needn't be a level. Weight in a distant band can pull a mark far out, and the centre too.", "Densities of states are of both spins, and are converged to about 5%, except beside narrow peaks and in dips. Those at the Fermi level are averaged over about 0.1 eV, so beside a steep edge they take in its tail.", "The rest of the states lies in shells that aren't named, such as most elements' outer s, or in no orbital, as between the atoms. Most metals' empty p shells aren't projected on, so their neighbours' counts and shares take in part of that weight.", "The empty d shell of Sr is projected on for the shares, and not for the counts.", "The d shell of Sr is wide enough to take in part of the neighbours' states, so its weight at the Fermi level can be too high.", "The remaining notes are on the crystal's structure and ground state.", "A measured crystal that otherwise matches it is reported with a distortion to a lower symmetry, which the calculated one lacks."], "values": {"filled_shells": {"Nb 4d": {"electrons_per_atom": 3.0, "centre_eV": -5.54, "lower_mark_eV": -8.3, "upper_mark_eV": -0.3}, "O 2p": {"electrons_per_atom": 5.0, "centre_eV": -6.13, "lower_mark_eV": -8.0, "upper_mark_eV": -4.7}}, "states_at_the_fermi_level_per_eV_per_atom": 0.25, "mean_states_per_eV_per_atom_in_ranges_from_the_fermi_level": {"−1.5 to 0 eV": 0.13, "−0.3 to 0 eV": 0.24, "0 to 0.3 eV": 0.26, "0 to 1.5 eV": 0.47}, "shares_at_the_fermi_level_percent": {"Nb 4d": 81, "O 2p": 13, "Sr 4d": 4, "the rest": 2}, "states_at_the_fermi_level_per_eV_per_atom_of_its_element": {"Sr 4d": 0.048, "Nb 4d": 1.02, "O 2p": 0.057}}, "structure": {"cell": {"a": 5.678, "c": 4.06}, "sites": [["Sr", "2c", 0, 0.5, 0.5], ["Nb", "2a", 0, 0, 0], ["O", "2b", 0, 0, 0.5], ["O", "4g", 0.2189, 0.7189, 0]], "relaxed_in": "r²SCAN", "starting_structure": "a calculated one from the Alexandria database"}, "ground_state": {"method": "r²SCAN", "program": "our DFT code", "energy_above_hull_meV_per_atom": 0, "magnetic_order": "none"}, "notes_on_the_results": {"notes": ["Within 1.5 eV of the Fermi level the density of states, per eV and atom and averaged over about 0.1 eV, is highest (0.88) at +1.30 eV. Unaveraged, it is under 0.002, as in a gap or a very light band, from about −4.07 to −1.22 eV."]}, "run_times": {"this_property": ["Our DFT code, r²SCAN single point with density of states, 2 runs (10 atoms, 324 k-points, 2,304-point k-mesh for the density of states): 11 to 14 s each on 16 vCPUs (AMD EPYC).", "Of these, the runs added for the analysis of the shells (methods run: r²SCAN) used 2.9 vCPU-minutes.", "Of these, the runs added for the analysis of the Fermi level (methods run: r²SCAN) used 3.7 vCPU-minutes.", "A calculation may also rest on runs that weren't added for it."]}}